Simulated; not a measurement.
{"formula": "Y8Si3Te4Se", "space_group": "R-3m", "property": "orbital make-up of the electronic states", "method": {"name": "r²SCAN+rVV10, with Löwdin's projections of the states", "program": "our DFT code", "known_error": "In our tests on 61 crystals, our DFT code and VASP agreed within 0.05 eV on a centre and 1 point on a share nine times in ten, but another choice of orbitals often changes a share by 10 to 60% of itself, and typically moves a centre by 0.1 eV, or by 0.3 for an early metal's d and 0.7 for a metal's p."}, "notes": ["Our DFT code projects the states on free atoms' orbitals, made orthogonal by Löwdin's method, and our own script averages over energy, so counts and shares are approximate.", "A shell's centre is the mean energy of the middle 80% of its filled states, over all its element's atoms, and its marks are the means around their 10% and 90% points. Its count includes its share of the bonds, so a formally empty shell has one too.", "Energies are from the Fermi level, and states are counted down to −17 eV. A shell may have gaps between its marks, so its centre is a mean and needn't be a level. Weight in a distant band can pull a mark far out, and the centre too.", "Densities of states are of both spins, and are converged to about 5%, except beside narrow peaks and in dips. Those at the Fermi level are averaged over about 0.1 eV, so beside a steep edge they take in its tail.", "The rest of the states lies in shells that aren't named, such as most elements' outer s, or in no orbital, as between the atoms. Most metals' empty p shells aren't projected on, so their neighbours' counts and shares take in part of that weight.", "The d shell of Y is wide enough to take in part of the neighbours' states, so its weight in the filled states and at the Fermi level can be too high.", "These states are calculated without spin–orbit coupling, which would split Se 4p and Te 5p."], "structure": {"cell": {"a": 8.407, "c": 21.151}, "sites": [["Y", "6c", 0, 0, 0.2399], ["Y", "18h", 0.1621, 0.8379, 0.0936], ["Si", "9d", 0.5, 0, 0.5], ["Te", "3a", 0, 0, 0], ["Te", "9e", 0.5, 0, 0], ["Se", "3b", 0, 0, 0.5]], "relaxed_in": "r²SCAN+rVV10", "starting_structure": "a calculated one from the Alexandria database"}, "values": {"filled_shells": {"Y 4d": {"electrons_per_atom": 2.0, "centre_eV": -3.01, "lower_mark_eV": null, "upper_mark_eV": -0.8}, "Si 3p": {"electrons_per_atom": 3.3, "centre_eV": -1.87, "lower_mark_eV": -3.3, "upper_mark_eV": -1.2}, "Te 5s": {"electrons_per_atom": 1.6, "centre_eV": -12.27, "lower_mark_eV": -12.6, "upper_mark_eV": -11.7}, "Te 5p": {"electrons_per_atom": 4.6, "centre_eV": -3.9, "lower_mark_eV": -5.1, "upper_mark_eV": -2.5}, "Se 4p": {"electrons_per_atom": 4.6, "centre_eV": -4.79, "lower_mark_eV": -5.4, "upper_mark_eV": -3.6}}, "states_at_the_fermi_level_per_eV_per_atom": 0.27, "mean_states_per_eV_per_atom_in_ranges_from_the_fermi_level": {"−1.5 to 0 eV": 0.27, "−0.3 to 0 eV": 0.22, "0 to 0.3 eV": 0.35, "0 to 1.5 eV": 0.44}, "shares_at_the_fermi_level_percent": {"Y 4d": 82, "Si 3p": 6, "Te 5p": 6, "Se 4p": 1, "the rest": 5}, "states_at_the_fermi_level_per_eV_per_atom_of_its_element": {"Y 4d": 0.44, "Si 3p": 0.087, "Te 5s": 0.002, "Te 5p": 0.064, "Se 4p": 0.037}}, "ground_state": {"method": "r²SCAN+rVV10", "program": "our DFT code", "energy_above_hull_meV_per_atom": 0, "magnetic_order": "none"}, "notes_on_the_results": {"notes": ["Part of Y 4d lies far down, among the s bands, which pull its lower mark down to −8.0 eV, so that isn't given as a value.", "Within 1.5 eV of the Fermi level the density of states, per eV and atom and averaged over about 0.1 eV, is highest (0.83) at the lower end of that range. Within 1.5 eV of the Fermi level it is lowest (0.073) at −0.75 eV."]}, "run_times": {"this_property": ["Our DFT code, r²SCAN+rVV10 single point with density of states (16 atoms, 5×5×5 k-mesh, 10×10×10 k-mesh for the density of states): 42 s on 16 vCPUs (AMD EPYC)."]}}